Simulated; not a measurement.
{"series": "Defects between the atoms in SnO2, at a charge of +1, as scatterers of heat", "what_changes": "the guest", "about": "These values are gathered from the members' own records, and the series may have further members that aren't given here. A pair of members is compared in the methods that have both. The methods disagree on it if two put it in opposite orders, each by more than any stated margin, and it's otherwise too close to tell if one is within that margin. Signs are counted likewise. A percentage is null where the mean size is within the margin. Agreement between methods doesn't show that they're right.", "quantities": [{"quantity": "the thermal resistivity that 1e20 defects per cm³ add at 300 K, in m K/kW", "methods_and_checks": ["Each value is from VASP's force constants in that method, our T-matrix for one defect, and phono3py's Boltzmann equation, with our own sum over the three lowest branches. HSE06 and PBEsol take part of their force constants from r²SCAN, so the three aren't independent. Scattering by free carriers is left out, and for dopants that give them the measured added resistivity is typically four times r²SCAN's. For other impurities r²SCAN's is typically off by a factor of 1.6, either way. Both missed our pass mark of 1.5. Defects nearly always lower the conductivity, so the tally of signs says little here."], "members": [{"member": "H", "r²SCAN": 2.65, "HSE06": 2.48, "PBEsol": 3.46}, {"member": "Li", "r²SCAN": 3.76, "HSE06": 3.63, "PBEsol": 4.35}], "agreement": {"all methods": {"on_each_member's_sign": {"agree": 2, "disagree": 0}, "on_each_pair's_order": {"agree": 1, "disagree": 0}}, "HSE06 against r²SCAN": {"on_each_member's_sign": {"agree": 2, "disagree": 0}, "on_each_pair's_order": {"agree": 1, "disagree": 0}, "mean_difference": -0.15, "mean_absolute_difference_as_percent_of_the_mean_size": 4.7, "mean_absolute_difference_in_changes_between_members_as_percent_of_their_mean_size": 3.6}, "PBEsol against r²SCAN": {"on_each_member's_sign": {"agree": 2, "disagree": 0}, "on_each_pair's_order": {"agree": 1, "disagree": 0}, "mean_difference": 0.7, "mean_absolute_difference_as_percent_of_the_mean_size": 21.8, "mean_absolute_difference_in_changes_between_members_as_percent_of_their_mean_size": 19.8}}}, {"quantity": "the fall in the conductivity, as a mean over directions, at 300 K with 1e20 defects per cm³, in per cent", "methods_and_checks": ["Each value is from VASP's force constants in that method, our T-matrix for one defect, and phono3py's Boltzmann equation, with our own sum over the three lowest branches. HSE06 and PBEsol take part of their force constants from r²SCAN, so the three aren't independent. Scattering by free carriers is left out, and for dopants that give them the measured added resistivity is typically four times r²SCAN's. For other impurities r²SCAN's is typically off by a factor of 1.6, either way. Both missed our pass mark of 1.5. Defects nearly always lower the conductivity, so the tally of signs says little here."], "members": [{"member": "H", "r²SCAN": 11.2, "HSE06": 10.6, "PBEsol": 11.8}, {"member": "Li", "r²SCAN": 15.1, "HSE06": 14.8, "PBEsol": 14.4}], "agreement": {"margin": 1.0, "all methods": {"on_each_member's_sign": {"agree": 2, "disagree": 0}, "on_each_pair's_order": {"agree": 1, "disagree": 0}}, "HSE06 against r²SCAN": {"on_each_member's_sign": {"agree": 2, "disagree": 0}, "on_each_pair's_order": {"agree": 1, "disagree": 0}, "mean_difference": -0.45, "mean_absolute_difference_as_percent_of_the_mean_size": 3.4, "mean_absolute_difference_in_changes_between_members_as_percent_of_their_mean_size": 7.7}, "PBEsol against r²SCAN": {"on_each_member's_sign": {"agree": 2, "disagree": 0}, "on_each_pair's_order": {"agree": 1, "disagree": 0}, "mean_difference": -0.05, "mean_absolute_difference_as_percent_of_the_mean_size": 4.9, "mean_absolute_difference_in_changes_between_members_as_percent_of_their_mean_size": 33.3}}}]}